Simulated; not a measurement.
{"formula": "Sc2HfRu3Ge3", "space_group": "Amm2", "property": "magnetic ground state among collinear orders", "method": {"name": "r²SCAN", "program": "dft", "known_error": "On metals with no moment on V to Ni or in an f shell in our tests, it told rightly whether a magnet has a net moment or is an antiferromagnet in 4 of 7, gave moments to 7 of 18 that have no magnetic order, and made weak magnets' moments several times too large. Its competing phases and elements may have used one too. Put on one zero, their energies agreed within 0.13 meV per atom in nine of ten, but about one magnetic run in fifty ended in another state."}, "notes": ["The moments are spins alone, and a site's is that within a sphere whose radius is about 0.4 of its atom's shortest bond.", "A label such as Ru1 counts that element's sites, in the structure's order.", "The values with spin–orbit coupling rest on a further run, with no atom moved and the spins started along c. All the others leave it out.", "The polarisation is averaged over about 0.1 eV."], "caution": "Some of these results are doubtful; see the notes after them.", "values": {"magnetic_order": "ferrimagnetic", "kind_of_order_is_decided_in_this_method": false, "net_moment_μB_per_formula_unit": 0.01, "magnetisation_T": 0.001, "site_moments_μB": {"Ru1": 0.22, "Ru2": -0.11}, "spin_polarisation_at_fermi_level_percent": 5, "with_spin_orbit": {"sizes_of_spin_moments_μB": {"Ru": {"from": 0.13, "to": 0.24}}}, "without_it_on_the_same_k_points": {"sizes_of_spin_moments_μB": {"Ru": {"from": 0.13, "to": 0.24}}}, "list_of_orders": [{"order": "parallel spins (0.1 μB on Ru)", "energy_meV_per_magnetic_atom": -1.4}, {"order": "parallel spins on Ru1 with Ru2 opposed", "energy_meV_per_magnetic_atom": 0}, {"order": "spins opposed in all of the Ru1–Ru2 pairs at 3.00 Å, none at 4.51 Å and half of the Ru1–Ru1 pairs at 6.87 Å", "energy_meV_per_magnetic_atom": 0.3}]}, "structure": {"cell": {"a": 3.554, "b": 11.89, "c": 6.885}, "sites": [["Sc", "4d", 0, 0.2031, 0], ["Hf", "2a", 0, 0, 0.3917], ["Ru", "2b", 0.5, 0, 0.0481], ["Ru", "4e", 0.5, 0.1228, 0.668], ["Ge", "2a", 0, 0, 0.7992], ["Ge", "4e", 0.5, 0.1683, 0.2952]], "relaxed_in": "r²SCAN", "starting_structure": "a calculated one from the Open Quantum Materials Database"}, "ground_state": {"method": "r²SCAN", "program": "dft", "energy_above_hull_meV_per_atom": 0}, "notes_on_the_results": {"notes": ["By their coarse meshes of k-points, the list's energies can be several meV off.", "The magnetic order is undecided, since the lowest states are too close to rank with confidence. One of them has a net moment of 0.3 μB per formula unit, and the values are for another. The sites' moments are largely cancelled by an opposed spin that is spread over the other atoms and between them. DFT often gives a metal weak moments that the real one lacks, so this one's may not be real.", "This is the lowest state found from seven collinear starts. The list's distances and energies, per magnetic atom, are from rougher runs with fewer k-points, on the structure relaxed from parallel spins. With the full k-points, and relaxed only where that promised a gain, the best other state whose large spins aren't parallel lies 0.4 meV per magnetic atom higher. The list leaves out further states, from +0.5 up. The atoms that count as magnetic here are 1/3 of the Ru."]}}